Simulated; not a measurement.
{"formula": "Tl2MnCr2Te6", "space_group": "C2/m", "property": "plasma frequency and Fermi velocity", "method": {"name": "r²SCAN+rVV10", "program": "The DFT code and BoltzTraP2 26.3.1", "known_error": "In our tests on 28 metals, its plasma frequencies missed the measured ones by 13% in the median and were mostly too high, most of all in the magnets Fe and FeSn, at 1.7 and 2.6 times the measured."}, "notes": ["BoltzTraP2 interpolated the bands from 1430 irreducible k-points. The sums over the Fermi surface are at 300 K, without spin–orbit coupling. The plasma frequency is Drude's, unscreened. All electrons are taken to have one mean free path λ, which isn't calculated. Correlations that make electrons heavier are left out.", "These are the figures of the magnetic order that is given, and can change much with that order.", "The remaining notes are on the crystal's structure and ground state.", "r²SCAN+rVV10 can give a metal moments that are too large, or that the real one lacks, and can choose the wrong order."], "values": {"plasma_frequency_eV": 1.93, "rms_fermi_velocity_1e5_m_per_s": 3.45, "resistivity_times_mean_free_path_1e-16_ohm_m2": 49.2, "lowest_plasma_frequency_eV": 1.54, "highest_plasma_frequency_eV": 2.2, "resistivity_times_mean_free_path_along_best_axis_1e-16_ohm_m2": 40.7, "resistivity_times_mean_free_path_along_worst_axis_1e-16_ohm_m2": 72.2, "spin_polarisation_of_current_percent": 46}, "structure": {"cell": {"a": 6.955, "b": 12.098, "c": 8.058, "beta": 107.11}, "sites": [["Tl", "4g", 0, 0.1676, 0], ["Mn", "2c", 0, 0, 0.5], ["Cr", "4h", 0, 0.3293, 0.5], ["Te", "4i", 0.2709, 0, 0.3113], ["Te", "8j", 0.2352, 0.1667, 0.694]], "relaxed_in": "r²SCAN+rVV10", "starting_structure": "a calculated one from the Alexandria database"}, "ground_state": {"method": "r²SCAN+rVV10", "program": "dft", "energy_above_hull_meV_per_atom": 22, "magnetic_order": "ferromagnetic"}, "notes_on_the_results": {"notes": ["The plasma frequency is 2.20 eV at 8° from [101], 2.00 along b and 1.54 at 17° from [10−1], with a root mean square of 1.93.", "The resistivity times λ is 40.7 × 10⁻¹⁶ Ω m² at 7° from [101], 44.5 along b and 72.2 at 15° from [10−1], with a harmonic mean of 49.2.", "The mean plasma frequency is 1.65 eV for the majority spin and 1.00 eV for the minority spin, which add in squares. In these sums the two spins have 0.31 and 0.04 states per eV and atom, with root-mean-square velocities of 3.14 and 5.16 × 10⁵ m/s. With one relaxation time, the current's spin polarisation is 46%, in favour of the majority spin."]}, "run_times": {"this_property": ["r²SCAN+rVV10 single point with band energies, 9 runs (11 atoms, 320 k-points, spin-polarised): from 60 s (bands at 77 k-points) to 2.6 min (bands at 185 k-points) on 16 vCPUs, summing to 16 min.", "BoltzTraP2, band interpolation and Boltzmann transport, 4 runs (11 atoms): from 3 s (8 bands, 77 irreducible k-points) to 9 s (9 bands, 1,430 irreducible k-points) on 4 vCPUs (Intel Xeon), summing to 19 s.", "Together these used 4.4 vCPU-hours."]}}